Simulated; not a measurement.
{"property": "hyperfine couplings of a paramagnetic defect, as ESR and ENDOR would see them", "host": "zinc-blende GaAs", "formula": "GaAs", "defect": "Pd on a site of Ga", "symbol": "Pd_Ga", "charge": 0, "spin_S": "3/2", "method": "Every coupling is calculated by DFT, and not measured, in the plane-wave PAW program VASP 6.6.1 (a patched build), with the tensors as in Szász, Hornos, Marsman and Gali (Phys. Rev. B 88, 075202). Each is under its method's name: the screened hybrid HSE06; DD-PBE0, an unscreened hybrid with a share of 1/ε∞ = 0.086 of exact exchange (with ε∞ from r²SCAN in our DFT code); the meta-GGA r²SCAN; or the GGA PBEsol. With less exact exchange a trapped carrier tends to spread further. The cell has 216 sites, on r²SCAN's lattice from our DFT code, with one mean-value k-point, a cutoff of 400 eV and the PAW files As_GW, Ga_GW and Pd_sv_GW. The starting structure and the spin came from an earlier search over sites, shapes and spins, in r²SCAN and HSE06 in our DFT code. HSE06 relaxed it at that spin, aiming at forces under 0.05 eV/Å. Each method was then made self-consistent at that one structure and spin, from HSE06's orbitals. To show the one k-point's error, which is probably smaller in the hybrids, PBEsol was also run on a 2×2×2 Monkhorst–Pack mesh. The contact term includes VASP's perturbative term for the core's polarisation at Pd, which VASP finds with a GGA's potential in every method. It leaves out the frozen core's polarisation at As and Ga. No quadrupole coupling is given for Pd and Ga, as the field gradient there depends too much on the PAW file or on spin–orbit coupling. No zero-field splitting is given, since this method can't give one for spins on heavier atoms or on separate anions. The calculation is scalar-relativistic, with no spin–orbit coupling, and so has no g shift and no orbital term. It has no vibrations either. Nuclear spins, moments and abundances are from EasySpin's table, after Stone (IAEA INDC(NDS)-0658 and 0650).", "lab_check": "For transition-metal guests' own nuclei, the method missed its check against 28 measured couplings: HSE06's median error in a coupling's size was 39%, with 8 within 30%. DD-PBE0's was 39%, r²SCAN's 51% and PBEsol's 48%. Even the 16 d³ and d⁵ ions of V to Fe, which have little orbital moment, were all too small in size in HSE06, by 30 to 57%. The 5 d⁷ and d⁸ ions of Co, Ni and Cu, whose orbital term is left out, were all too large, by 15 to 216%. For nuclei other than transition-metal guests' own, the method passed its check against 73 measured couplings of 45 centres: HSE06's median error in a coupling's size was 7%, with 65 within 30%. DD-PBE0's was 7%, r²SCAN's 10% and PBEsol's 19%. HSE06's median error in 16 measured quadrupole couplings' sizes was 8%, and 58 of 71 centres had the point group of their source's model. Signs weren't checked, and many of the measured values were read from abstracts or from others' tables. Another 8 measured centres have no finished calculation.", "known_error": "In tests in HSE06 on a few centres, the largest coupling of the atom with the most spin changed by up to 7% in a cell twice as large (5 centres, in SiC, AlN, Si₃N₄ and HfO₂), by up to 3% with a higher cutoff and finer grids (9 centres), and by under 1% when relaxed further (10). In the first two of those tests, weaker couplings changed by up to 11% and 6%. All of those were at the Γ point. For five more centres in smaller cells of InGaZnO₄, In₂O₃ and ZnO, three of them at a mean-value point, the higher cutoff and finer grids changed none by over 4%. In narrower gaps the spin reaches further, and the errors are larger: for Se⁺ in Si, in PBEsol, 512 sites on a mesh changed the nearest Si's coupling by about 20%, and a weaker one by over a factor of two. Each PAW file was tested on a few small radicals or free ions, against all-electron X2C in PySCF in the same functional, with the coupling's operator by our own code. Each isotope below has VASP's error in a for the worst test with s-like spin, and for the worst with pure p or d spin, whose a comes from polarisation alone, where there was such a test. Those errors are percentages of the all-electron HSE06 value, and a positive one lies on the side away from zero. With p or d spin, much of r²SCAN's and PBEsol's difference from HSE06 in a is this error in the core's treatment, so b and the atoms' spins compare the functionals more fairly. The field gradients weren't tested in that way. Quadrupole couplings of B, Zn, Ga, Ge and In may be somewhat off. Searching 47 defects again, with three times the random moves, found a state that was over 0.1 eV lower at 5 of their 154 stable charges (3%), all in oxides.", "definitions": "Couplings are for H = S·A·I, with the state's whole spin S, and include the sign of the isotope's magnetic moment. The isotropic part a is the contact term. The axial part b is half of the dipolar principal value of largest size, so an axial tensor has a + 2b along its axis and a − b across it. At g = 2, 28.0 MHz splits a line by 1 mT. Vzz is the electric field gradient's principal value of largest size, and η is |Vxx − Vyy|/|Vzz|. In the methods other than HSE06, b and Vzz are from the principal values whose axes lie nearest to HSE06's. An atom's spin is the net spin, in electrons, of all the space that is nearer to it than to any other atom, so a vacancy's is shared among its neighbours. The parts by angular momentum are those within its PAW sphere, which misses much of a diffuse orbital and can take in some of a neighbour's. Places are in Å from the defect's middle. They and the axes are in the Cartesian frame of the primitive cell below. A small v is a vacancy.", "notes": ["Another state, with S = 1/2, was relaxed too, and in HSE06 lies 0.03 eV above this one, which is too close to tell which is the ground state.", "Spin lies in the d shell of Pd. Except in high-spin d⁵ and octahedral d³, the missing orbital term can change its couplings by up to a factor of three, or even their sign."], "structure_in_HSE06": {"in_words": "One Pd lies on a 4-fold site of Ga, with 4 As at 2.45 to 2.46 Å.", "atoms_as_element_x_y_z_spin": ["Pd 0.00 0.00 0.00 0.88", "As -1.41 1.41 -1.42 0.29", "As 1.41 1.43 1.40 0.29", "As -1.43 -1.41 1.41 0.29", "As 1.41 -1.41 -1.43 0.29"]}, "spin_on_all_atoms_by_element": {"HSE06": {"As": 1.72, "Ga": 0.4, "Pd": 0.88}, "DD-PBE0": {"As": 1.74, "Ga": 0.45, "Pd": 0.81}, "r²SCAN": {"As": 1.74, "Ga": 0.41, "Pd": 0.85}, "PBEsol": {"As": 1.75, "Ga": 0.51, "Pd": 0.74}, "PBEsol on the mesh": {"As": 1.75, "Ga": 0.51, "Pd": 0.74}}, "isotopes": {"¹⁰⁵Pd": {"I": "5/2", "γ/2π_MHz/T": -1.959, "Q_barn": 0.66, "natural_abundance_percent": 22.33, "tests_on_radicals": {"with pure d spin": {"all_electron_a_in_HSE06_MHz": 134, "VASP's_error_percent": {"HSE06": 2, "r²SCAN": 11, "PBEsol": 0}}}}, "⁷⁵As": {"I": "3/2", "γ/2π_MHz/T": 7.315, "Q_barn": 0.314, "natural_abundance_percent": 100.0, "tests_on_radicals": {"with s-like spin": {"all_electron_a_in_HSE06_MHz": 1127, "VASP's_error_percent": {"HSE06": 2, "r²SCAN": -3, "PBEsol": 3}}, "with pure p spin": {"all_electron_a_in_HSE06_MHz": -25.0, "VASP's_error_percent": {"HSE06": 43, "r²SCAN": 218, "PBEsol": -30}}, "VASP's_error_in_b_in_HSE06_percent": 1}}, "⁶⁹Ga": {"I": "3/2", "γ/2π_MHz/T": 10.248, "Q_barn": 0.171, "natural_abundance_percent": 60.108, "tests_on_radicals": {"with s-like spin": {"all_electron_a_in_HSE06_MHz": 1783, "VASP's_error_percent": {"HSE06": 1, "r²SCAN": -4, "PBEsol": 1}}, "with pure p spin": {"all_electron_a_in_HSE06_MHz": -310, "VASP's_error_percent": {"HSE06": 6, "r²SCAN": 39, "PBEsol": 2}}, "VASP's_error_in_b_in_HSE06_percent": 3}}}, "about_the_shells": "No symmetry was imposed on the runs. The approximate point group has those of the crystal's operations that keep the nearby atoms within 0.07 Å (0.2 Å in a flexible network, if its bonds match), and the main spins and their couplings within 15%, in HSE06 or on a mesh if one was run. Spins and tensors are averaged over it, since the supercell and its k-point often have less symmetry than the defect. Where they split like nuclei by more than that, the group found is too low. A shell is the nuclei of one element that lie about as far from the defect's middle and whose principal values match within about 5% of the largest, by symmetry or by chance. Its values are their mean, and its place, neighbours and axis are those of one of them. Only the defect's own atoms, those with the most spin and the most strongly coupled are given, and none that lies nearly as close to the defect's image in the next cell. The values are for one frozen structure, whose spin can be gathered on fewer atoms than ESR finds. A real centre that hops or tunnels between like distortions shows their average, and one on another of the host's sites may differ.", "approximate_point_group": "Td", "shells": [{"nucleus": "¹⁰⁵Pd", "count": 1, "role": "the defect's own and the one with the most spin in HSE06", "place_Å": "0.00 0.00 0.00", "neighbours": "4 As at 2.45 to 2.46 Å", "spin_on_each_atom": {"HSE06": 0.883, "DD-PBE0": 0.812, "r²SCAN": 0.85, "PBEsol": 0.743, "PBEsol on the mesh": 0.743}, "spin_in_its_sphere_in_HSE06": {"s": -0.003, "p": 0.059, "d": 0.628}, "isotropic_a_MHz": {"HSE06": 35.1, "DD-PBE0": 22.8, "r²SCAN": 32.0, "PBEsol": 11.7, "PBEsol on the mesh": 11.7}, "core's_part_of_a_in_HSE06_MHz": 8.27, "axial_b_MHz": {"HSE06": 0.0, "DD-PBE0": 0.0, "r²SCAN": 0.0, "PBEsol": 0.0, "PBEsol on the mesh": 0.0}, "principal_values_in_HSE06_MHz": [35.1, 35.1, 35.1]}, {"nucleus": "⁷⁵As", "count": 4, "place_Å": "1.41 -1.41 -1.43", "from_the_nearest_atom_with_the_most_spin_Å": 2.46, "neighbours": "3 Ga at 2.45 Å and 1 Pd at 2.46 Å", "spin_on_each_atom": {"HSE06": 0.288, "DD-PBE0": 0.265, "r²SCAN": 0.268, "PBEsol": 0.24, "PBEsol on the mesh": 0.24}, "spin_in_its_sphere_in_HSE06": {"s": 0.012, "p": 0.142, "d": 0.003}, "isotropic_a_MHz": {"HSE06": 75.3, "DD-PBE0": 60.8, "r²SCAN": 73.3, "PBEsol": 56.9, "PBEsol on the mesh": 56.6}, "axial_b_MHz": {"HSE06": 27.9, "DD-PBE0": 24.5, "r²SCAN": 25.4, "PBEsol": 21.1, "PBEsol on the mesh": 21.2}, "principal_values_in_HSE06_MHz": [131, 47.4, 47.4], "axis_of_b_in_HSE06": "-0.58 0.58 0.58", "quadrupole_coupling_eQVzz/h_MHz": {"HSE06": 19.8, "DD-PBE0": 10.5, "r²SCAN": 9.36, "PBEsol": 2.04, "PBEsol on the mesh": 2.23}, "η_in_HSE06": 0.0}, {"nucleus": "⁷⁵As", "count": 12, "place_Å": "4.25 -1.41 -4.27", "from_the_nearest_atom_with_the_most_spin_Å": 6.18, "neighbours": "4 Ga at 2.45 to 2.46 Å", "spin_on_each_atom": {"HSE06": 0.031, "DD-PBE0": 0.033, "r²SCAN": 0.033, "PBEsol": 0.034, "PBEsol on the mesh": 0.034}, "spin_in_its_sphere_in_HSE06": {"s": 0.002, "p": 0.018}, "isotropic_a_MHz": {"HSE06": 12.5, "DD-PBE0": 12.3, "r²SCAN": 14.4, "PBEsol": 13.4, "PBEsol on the mesh": 13.4}, "axial_b_MHz": {"HSE06": 3.98, "DD-PBE0": 4.09, "r²SCAN": 4.17, "PBEsol": 4.06, "PBEsol on the mesh": 4.07}, "principal_values_in_HSE06_MHz": [20.4, 8.64, 8.35], "axis_of_b_in_HSE06": "-0.64 0.41 0.64", "quadrupole_coupling_eQVzz/h_MHz": {"HSE06": 6.07, "DD-PBE0": 5.94, "r²SCAN": 5.73, "PBEsol": 5.6, "PBEsol on the mesh": 5.62}, "η_in_HSE06": 0.01}, {"nucleus": "⁶⁹Ga", "count": 12, "place_Å": "2.82 -2.82 -0.02", "from_the_nearest_atom_with_the_most_spin_Å": 3.99, "neighbours": "4 As at 2.45 to 2.46 Å", "spin_on_each_atom": {"HSE06": 0.022, "DD-PBE0": 0.024, "r²SCAN": 0.022, "PBEsol": 0.026, "PBEsol on the mesh": 0.026}, "spin_in_its_sphere_in_HSE06": {"s": 0.002, "p": 0.009, "d": 0.007}, "isotropic_a_MHz": {"HSE06": 7.27, "DD-PBE0": 10.8, "r²SCAN": 11.2, "PBEsol": 14.6, "PBEsol on the mesh": 14.5}, "axial_b_MHz": {"HSE06": 2.0, "DD-PBE0": 1.97, "r²SCAN": 1.96, "PBEsol": 1.87, "PBEsol on the mesh": 1.88}, "principal_values_in_HSE06_MHz": [11.3, 5.52, 5.01], "axis_of_b_in_HSE06": "0.54 -0.54 0.64"}, {"nucleus": "⁶⁹Ga", "count": 12, "place_Å": "5.66 -5.66 -0.01", "from_the_nearest_atom_with_the_most_spin_Å": 8.01, "neighbours": "4 As at 2.45 Å", "spin_on_each_atom": {"HSE06": 0.007, "DD-PBE0": 0.007, "r²SCAN": 0.007, "PBEsol": 0.008, "PBEsol on the mesh": 0.008}, "spin_in_its_sphere_in_HSE06": {"s": 0.001, "p": 0.005, "d": 0.001}, "isotropic_a_MHz": {"HSE06": 4.57, "DD-PBE0": 5.4, "r²SCAN": 5.67, "PBEsol": 6.51, "PBEsol on the mesh": 6.5}, "axial_b_MHz": {"HSE06": 0.65, "DD-PBE0": 0.66, "r²SCAN": 0.7, "PBEsol": 0.66, "PBEsol on the mesh": 0.66}, "principal_values_in_HSE06_MHz": [5.87, 3.94, 3.91], "axis_of_b_in_HSE06": "0.55 -0.55 0.62"}, {"nucleus": "⁷⁵As", "count": 12, "place_Å": "7.08 -1.41 -7.10", "from_the_nearest_atom_with_the_most_spin_Å": 10.12, "neighbours": "4 Ga at 2.45 to 2.46 Å", "spin_on_each_atom": {"HSE06": 0.008, "DD-PBE0": 0.009, "r²SCAN": 0.009, "PBEsol": 0.011, "PBEsol on the mesh": 0.011}, "spin_in_its_sphere_in_HSE06": {"p": 0.004}, "isotropic_a_MHz": {"HSE06": 3.29, "DD-PBE0": 3.7, "r²SCAN": 4.35, "PBEsol": 4.46, "PBEsol on the mesh": 4.35}, "axial_b_MHz": {"HSE06": 0.76, "DD-PBE0": 0.86, "r²SCAN": 0.88, "PBEsol": 0.94, "PBEsol on the mesh": 0.94}, "principal_values_in_HSE06_MHz": [4.81, 2.54, 2.52], "axis_of_b_in_HSE06": "-0.69 0.24 0.69", "quadrupole_coupling_eQVzz/h_MHz": {"HSE06": 1.2, "DD-PBE0": 1.25, "r²SCAN": 1.2, "PBEsol": 1.2, "PBEsol on the mesh": 1.17}}, {"nucleus": "⁶⁹Ga", "count": 12, "place_Å": "2.83 -5.66 -2.85", "from_the_nearest_atom_with_the_most_spin_Å": 6.94, "neighbours": "4 As at 2.45 Å", "spin_on_each_atom": {"HSE06": -0.001, "DD-PBE0": 0.0, "r²SCAN": -0.001, "PBEsol": 0.001, "PBEsol on the mesh": 0.001}, "spin_in_its_sphere_in_HSE06": {"p": -0.001}, "isotropic_a_MHz": {"HSE06": -2.67, "DD-PBE0": -2.44, "r²SCAN": -2.53, "PBEsol": -2.22, "PBEsol on the mesh": -2.23}, "axial_b_MHz": {"HSE06": -0.07, "DD-PBE0": -0.07, "r²SCAN": -0.1, "PBEsol": -0.07, "PBEsol on the mesh": -0.07}, "principal_values_in_HSE06_MHz": [-2.81, -2.67, -2.54]}, {"nucleus": "⁶⁹Ga", "count": 12, "place_Å": "2.82 -2.82 5.65", "from_the_nearest_atom_with_the_most_spin_Å": 6.92, "neighbours": "4 As at 2.45 Å", "spin_on_each_atom": {"HSE06": 0.001, "DD-PBE0": 0.001, "r²SCAN": 0.001, "PBEsol": 0.002, "PBEsol on the mesh": 0.002}, "isotropic_a_MHz": {"HSE06": 0.61, "DD-PBE0": 0.95, "r²SCAN": 0.88, "PBEsol": 1.31, "PBEsol on the mesh": 1.32}, "axial_b_MHz": {"HSE06": 0.16, "DD-PBE0": 0.2, "r²SCAN": 0.19, "PBEsol": 0.23, "PBEsol on the mesh": 0.23}, "principal_values_in_HSE06_MHz": [0.93, 0.45, 0.45], "axis_of_b_in_HSE06": "0.54 -0.54 0.64"}], "agreement_between_methods": {"about": "Each is against HSE06. The overlap is 1 − Σ|s − s′|/Σ(|s| + |s′|) over all atoms, and is 1 where their spins are the same. The counts and the mean are over the shells above that have a principal value of 5 MHz or more in HSE06, and the mean is of the changes' sizes, in the principal value whose axis lies nearest to that of HSE06's largest.", "DD-PBE0": {"overlap_of_the_atoms'_spins": 0.94, "shells_with_the_same_sign_of_a": "5 of 5", "same_strongest_shell": true, "mean_change_in_the_largest_principal_value_percent": 19}, "r²SCAN": {"overlap_of_the_atoms'_spins": 0.96, "shells_with_the_same_sign_of_a": "5 of 5", "same_strongest_shell": true, "mean_change_in_the_largest_principal_value_percent": 16}, "PBEsol": {"overlap_of_the_atoms'_spins": 0.89, "shells_with_the_same_sign_of_a": "5 of 5", "same_strongest_shell": true, "mean_change_in_the_largest_principal_value_percent": 38}}, "host_crystal": {"space_group": "F-43m", "primitive_cell_Å": ["2.8340 -2.8341 0.0000", "-2.8340 0.0000 -2.8340", "2.8340 2.8341 0.0000"], "supercell_matrix": [[3, 6, 3], [3, 0, 3], [3, 0, -3]], "nearest_image_Å": 17}, "run_times": ["a rough start in PBEsol or PBEsol+U, an HSE06 relaxation, and the couplings in HSE06 and then in the three other methods, and in PBEsol on a mesh, in VASP (216 atoms): 24,367 s on 32 vCPUs (Intel Xeon).", "a rough start in PBEsol or PBEsol+U and an HSE06 relaxation of the other state, in VASP (216 atoms): 7,658 s on 32 vCPUs (Intel Xeon)."]}